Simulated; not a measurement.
{"formula": "Sr3Cu2Sc2O5Se2", "space_group": "I4/mmm", "property": "refractive index and optical absorption", "method": {"name": "r²SCAN by independent particles, moved to HSE06's gap, without excitons, local fields, phonons or spin–orbit coupling", "program": "dft", "known_error": "In our tests on 54 crystals with direct gaps over 1.2 eV, it missed the refractive index measured below the gap by 3% on average, while Abbe numbers were about a quarter too high, and absorption near the edge was often only half the measured."}, "notes": ["The onsets share the error of HSE06's gap. In our tests on 80 compounds of Cu or Ag, HSE06 missed the measured gap by 0.35 eV on average, and was usually too narrow.", "The remaining notes are on the crystal's structure and ground state.", "r²SCAN binds monovalent Cu in oxides too weakly against divalent Cu and the metal, by about 0.1 eV for each Cu atom in our test against measurement. So it makes Cu₂O unstable against CuO and Cu, though the real one is stable.", "r²SCAN puts Cu's and Ag's filled d levels too high, so such a compound's gap is typically 0.8 to 1.5 eV too narrow, and can close."], "structure": {"cell": {"a": 4.1, "c": 26.681}, "sites": [["Sr", "2a", 0, 0, 0], ["Sr", "4e", 0, 0, 0.1399], ["Cu", "4d", 0, 0.5, 0.25], ["Sc", "4e", 0, 0, 0.4261], ["O", "2b", 0, 0, 0.5], ["O", "8g", 0, 0.5, 0.0834], ["Se", "4e", 0, 0, 0.3045]], "relaxed_in": "r²SCAN", "starting_structure": "a calculated one from the Open Quantum Materials Database"}, "values": {"refractive_index_at_long_wavelengths": 2.27, "electronic_permittivity": 5.15, "refractive_index_at_589_nm": 2.38, "refractive_index_at_589_nm_by_polarisation": {"across c": 2.4, "along c": 2.35}, "birefringence_at_long_wavelengths": 0.029, "birefringence_at_589_nm": 0.048, "abbe_number": 13, "onset_of_direct_absorption_at_1_per_μm_eV": 2.8, "onset_above_band_gap_eV": 0.05, "onset_of_direct_absorption_at_10_per_μm_eV": 3.81, "direct_absorption_at_589_nm_per_μm": 0, "efficiency_of_an_ideal_solar_cell_0.5_μm_thick_by_direct_absorption_percent": 6.8}, "ground_state": {"method": "r²SCAN", "program": "dft", "energy_above_hull_meV_per_atom": 9, "magnetic_order": "none"}, "notes_on_the_results": {"notes": ["Every transition is moved up by 0.74 eV, which makes the least direct gap 2.75 eV, as in HSE06. That is also its band gap.", "The transition across r²SCAN's least direct gap, at Γ, is allowed: its Kane energy 2|p|²/m is 1.75 eV, as a mean over polarisations (2.6 across c and 0.00 along c). That is summed over the 2 transitions within about 0.03 eV of the lowest.", "Some polarisation reaches 1 per μm at 2.78 eV, and at 3.43 eV all of them do, a spread of 0.65 eV. By axis, it is first reached at 2.78 eV across c and 3.43 eV along c.", "Up to 10 eV, the mean ε₂, smoothed, has peaks of 5.1 at 5.0 eV and 11 at 7.5 eV.", "Sunlight (AM1.5G) offers 3.5 mA/cm² above the band gap of 2.75 eV, of which a film 500 nm thick on a mirror, with no reflection at its front, absorbs 3.0. With only the radiative loss of a perfect absorber with that gap, a film's efficiency would be 6.8%."]}, "run_times": {"this_property": ["HSE06 single point with band energies (14 atoms, 49 k-points, bands at 1 k-point): 23 s on 16 vCPUs (AMD EPYC).", "r²SCAN single point with independent-particle optics, 2 runs (14 atoms, 100 k-points): 21 s (1 k-point for the optics, 47 empty bands) and 6.2 min (72 empty bands) on 4 vCPUs (AMD EPYC).", "Together these used 32 vCPU-minutes."]}}